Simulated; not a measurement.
{"title": "H* + H* → H₂(g), at the two atoms of one dimer (Ge–H and Ge–H) on Ge(001)-2×1, strained by −1.5% in its plane", "sort": "recombinative desorption", "process": "epitaxy on Ge from the vapour, or its doping, pretreatment or contamination", "equation": "H* + H* → H₂(g)", "surface": "Ge(001)-2×1, strained by −1.5% in its plane: rows of dimers, eight to a cell. It is clean but for the reacting site. The site is the two atoms of one dimer (Ge and Ge), which each bear H. In the equation, * marks a group on the surface.", "series": [{"series": "recombinative desorption, as the strain changes (reaction: H* + H* → H₂(g); crystal: Ge; face: (001)-2×1; cover of the other sites: none; at the two atoms of one dimer (Ge–H and Ge–H))", "what_changes": "the strain", "here": "strained by −1.5% in its plane"}, {"series": "recombinative desorption, as the crystal changes (reaction: H* + H* → H₂(g); face: (001)-2×1; cover of the other sites: none; site: the two atoms of one dimer; strain: strained by −1.5% in its plane)", "what_changes": "the crystal", "here": "Ge, at the two atoms of one dimer (Ge–H and Ge–H)"}, {"series": "recombinative desorption, as the reaction changes (crystal: Ge; face: (001)-2×1; cover of the other sites: none; site: the two atoms of one dimer; strain: strained by −1.5% in its plane)", "what_changes": "the reaction", "here": "H* + H* → H₂(g), at the two atoms of one dimer (Ge–H and Ge–H)"}, {"series": "recombinative desorption, as the cover of the other sites changes (reaction: H* + H* → H₂(g); crystal: Ge; face: (001)-2×1; strain: strained by −1.5% in its plane; at the two atoms of one dimer (Ge–H and Ge–H))", "what_changes": "the cover of the other sites", "here": "none"}, {"series": "recombinative desorption, as the site changes (reaction: H* + H* → H₂(g); crystal: Ge; face: (001)-2×1; cover of the other sites: none; strain: strained by −1.5% in its plane)", "what_changes": "the site", "here": "at the two atoms of one dimer (Ge–H and Ge–H)"}], "method": {"slab": "The slab has 7 atomic layers, and was built, before its strain, at the bulk's r²SCAN+rVV10 lattice constants. Its lowest two layers are held, as is the underside's ending of H. The top's reconstruction and cover were chosen, and weren't tested against others. For this record DFT relaxed all but the 64 held atoms of the slab's 146 (Ge₁₁₂H₃₄), in a periodic cell of 15.76 by 15.76 Å at 90° (2.48 nm²) that is 25 Å high.", "dft": "Plane-wave PAW DFT in our DFT code, with a cutoff of 510 eV (around which the plane waves fade out), the single k-point (0.25, 0.25), Gaussian smearing of 0.02 eV and a dipole correction. Each gas is one molecule in a box, at the same cutoff. Structures were converged on r²SCAN+rVV10's own forces, to 0.03 eV/Å unless a doubt says otherwise, by our optimiser, in which a learned potential only chooses the next point. Each energy is then a single point with a search for lower electronic states, magnetic ones included. The values in HSE06-D3(BJ), rev-vdW-DF2 and RPBE are such single points on r²SCAN+rVV10's structures, and not those methods' own minima or saddles. RPBE has no dispersion term, so can put a state that dispersion binds, as it does a large adsorbed molecule, far too high.", "search": "Paths were searched with the potential PET-MAD (PET-MAD-S 1.6, learned from r²SCAN without spin), with D3(BJ) added. From 3 choices of reacting atoms it relaxed 189 poses with the bonds half made, tried to climb from 3 of them to saddles, and drove the bonds from 20 other starts, and found 23 paths, repeats included. One of the lowest paths was then tried in DFT. Each saddle has a negative curvature in DFT, and was followed down on both sides. A lower path, or another reaction altogether, may exist.", "zero_point_terms": "They are harmonic, from the vibrations of 8 atoms at and around the reacting bonds, with all the others held. Each is for r²SCAN+rVV10's own states, and needn't suit a method whose value is between others."}, "known_errors": ["This sort of step missed our check against measurements. Against 6 measured barriers to the desorption of H₂ from Si, Ge and diamond, and of HCl and HBr from Ge, with zero-point terms added and the lowest of our mechanisms for each, r²SCAN+rVV10 was off by 0.33 eV on average (15% of their mean size), and too high in 4. On the same structures the error was 0.34 eV (15%) in HSE06-D3(BJ), 0.43 eV (19%) in rev-vdW-DF2, 0.49 eV (21%) in RPBE. Of 8 differences over 0.3 eV between those cases, r²SCAN+rVV10 had the right sign in 8, and was off by 0.63 eV (39%) on average. Most of the references rest on desorption peaks with an assumed prefactor, and are uncertain by about 15%. The largest misses, on diamond, are each for one mechanism. ", "In 94 random steps of this kind, a second search with two to four times the tries found a path more than 0.1 eV lower, or one with no barrier, in 6, where barriers averaged 1.0 eV. Six slower ones hadn't ended, and neither search can find a mechanism that wasn't among its routes.", "On our structures, mostly of non-metals, VASP's single points repeated 133 of r²SCAN+rVV10's barriers to 0.008 eV on average (1% of their mean size), and 159 reaction energies to 0.012 eV (1%). A finer k-mesh moved such values by under 0.01 eV on average (under 1%), and by 0.17 eV at most.", "Energies are electronic ones, extrapolated to no smearing, with no zero-point, thermal or entropy terms and no spin–orbit coupling. They hold for this slab and coverage, and the slab's size wasn't varied for this case."], "doubts": ["Some of these results are doubtful; see the notes after them."], "reacting_bonds": {"site_and_mechanism": "the two groups join and leave", "bonds_to_form": ["H145–H146"], "bonds_to_break": ["Ge11–H145", "Ge12–H146"]}, "outcome": "One saddle was found on the path.", "values": [{"quantity": "barrier", "definition": "The energy of the saddle less that of the surface before the step. The path itself starts 0.78 eV above the latter, and no barrier between those two was calculated.", "eV": {"r²SCAN+rVV10": 1.97, "HSE06-D3(BJ)": 1.98, "rev-vdW-DF2": 1.7, "RPBE": 1.74}, "agreement": "The slab's 3 methods with dispersion span 0.28 eV, or 14% of r²SCAN+rVV10's value.", "zero_point_term_to_add_eV": {"r²SCAN+rVV10": -0.11}}, {"quantity": "reverse barrier", "definition": "The energy of the saddle less that of the path's end.", "eV": {"r²SCAN+rVV10": 0.82, "HSE06-D3(BJ)": 0.89, "rev-vdW-DF2": 0.96, "RPBE": 1.04}, "agreement": "The slab's 3 methods with dispersion span 0.14 eV, or 17% of r²SCAN+rVV10's value.", "zero_point_term_to_add_eV": {"r²SCAN+rVV10": -0.02}}, {"quantity": "reaction energy", "definition": "The energy of the products apart less that of the surface before the step. It's negative where the step releases energy. The surface after is the lowest of 3 relaxed forms.", "eV": {"r²SCAN+rVV10": 1.22, "HSE06-D3(BJ)": 1.19, "rev-vdW-DF2": 0.8, "RPBE": 0.66}, "agreement": "The slab's 3 methods with dispersion agree on the sign, and span 0.42 eV, or 34% of r²SCAN+rVV10's value. RPBE, without dispersion, has the same sign as r²SCAN+rVV10.", "zero_point_term_to_add_eV": {"r²SCAN+rVV10": -0.13}}, {"quantity": "reaction energy before anything leaves", "definition": "The energy of the path's end less that of the surface before the step.", "eV": {"r²SCAN+rVV10": 1.15, "HSE06-D3(BJ)": 1.08, "rev-vdW-DF2": 0.74, "RPBE": 0.7}, "agreement": "The slab's 3 methods with dispersion agree on the sign, and span 0.41 eV, or 36% of r²SCAN+rVV10's value. RPBE, without dispersion, has the same sign as r²SCAN+rVV10.", "zero_point_term_to_add_eV": {"r²SCAN+rVV10": -0.09}}, {"quantity": "desorption energy of what leaves", "definition": "The energy of the products apart less that of the path's end. It includes the surface's relaxation afterwards, and no barrier to it was searched for.", "eV": {"r²SCAN+rVV10": 0.07, "HSE06-D3(BJ)": 0.1, "rev-vdW-DF2": 0.06, "RPBE": -0.03}, "agreement": "The slab's 3 methods with dispersion agree on the sign, and span 0.04 eV.", "zero_point_term_to_add_eV": {"r²SCAN+rVV10": -0.05}}], "rate_constants": {"about": "log₁₀ of rates in s⁻¹ over one saddle at one site, by harmonic transition-state theory. Each takes its method's energies, and r²SCAN+rVV10's quantum vibrations of the atoms that the zero-point terms cover, with those under 50 cm⁻¹ raised to that. The spread is that of the methods with dispersion. It isn't the whole error, since tunnelling, other paths, anharmonic motion and the other atoms' entropy are left out. None is given where a barrier is too low for the theory, or from a molecule that the method binds by under 3kT. They haven't been checked against measurements, and aren't rates of growth or etching.", "tables": [{"of": "From the surface before the step over the saddle.", "rates": [{"celsius": 300, "log10_per_second": {"r²SCAN+rVV10": -3.0, "HSE06-D3(BJ)": -3.1, "rev-vdW-DF2": -0.6, "RPBE": -1.0}, "spread_in_decades": 2.5}, {"celsius": 400, "log10_per_second": {"r²SCAN+rVV10": -0.6, "HSE06-D3(BJ)": -0.6, "rev-vdW-DF2": 1.5, "RPBE": 1.2}, "spread_in_decades": 2.1}, {"celsius": 500, "log10_per_second": {"r²SCAN+rVV10": 1.3, "HSE06-D3(BJ)": 1.3, "rev-vdW-DF2": 3.1, "RPBE": 2.8}, "spread_in_decades": 1.8}]}]}, "states": {"about": "All of these are r²SCAN+rVV10's, unless a key names another method. An atom's number is its place in the cell, and a bonded neighbour is any atom within about 1.3 times the sum of the covalent radii, which at a saddle can be a mere contact. Energies count from the surface before the step, with any arriving gas far away. An imaginary wavenumber is from DFT's curvature along a direction that the optimiser's model gave, so its size is a lower limit. Stiff vibrations are the harmonic ones above 1300 cm⁻¹, of the atoms around the reacting bonds alone. Bader's charges are left out where their basins were doubtful, and on a slab with covalent bonds between like atoms, where their signs can mislead. Löwdin's are on another scale, and are too positive by the electrons that their orbitals miss, as their mean shows. A slab's gap and edges are those of the whole thin slab at its k-points, surface states and underside included, so they aren't the material's own. Those points omit Γ, so they can overstate even the slab's gap, and serve only to compare states. Where a molecule has no bound empty level, its LUMO is a state of its box. The dipole is the whole cell's, and is positive where its positive end is on top.", "in_order": [{"state": "the surface before the step", "is": "a minimum", "energy_eV": 0.0, "lengths_Å": {"H145–H146": 3.58, "Ge11–H145": 1.54, "Ge12–H146": 1.54}, "stiff_vibrations_per_cm": [2048, 2061], "bonded_neighbours_Å": {"Ge11": "H145 1.54, Ge23 2.44, Ge27 2.44, Ge12 2.49", "Ge12": "H146 1.54, Ge28 2.44, Ge24 2.44, Ge11 2.49", "H145": "Ge11 1.54", "H146": "Ge12 1.54"}, "loewdin_charges_e": {"Ge11": 0.12, "Ge12": 0.09, "H145": -0.01, "H146": -0.01, "mean of all atoms": 0.03}, "gap_eV": {"r²SCAN+rVV10": 0.81, "HSE06-D3(BJ)": 1.18}, "band_edges_from_the_vacuum_eV": {"r²SCAN+rVV10": {"highest_filled": -5.1, "lowest_empty": -4.28}, "HSE06-D3(BJ)": {"highest_filled": -5.2, "lowest_empty": -4.03}}, "dipole_e_Å": -0.07}, {"state": "the path's start", "is": "a minimum", "energy_eV": 0.78, "lengths_Å": {"H145–H146": 2.4, "Ge11–H145": 1.77, "Ge12–H146": 1.54}, "other_bonds_since_the_reactants": "Ge12–H145 formed, and Ge11–Ge12 parted"}, {"state": "the saddle", "is": "a saddle", "energy_eV": 1.97, "lengths_Å": {"H145–H146": 1.1, "Ge11–H145": 1.99, "Ge12–H146": 1.69}, "angles_deg": {"Ge11–H145–H146": 161, "Ge12–H146–H145": 75}, "imaginary_wavenumber_per_cm": 1172, "stiff_vibrations_per_cm": [1312, 1640], "bonded_neighbours_Å": {"Ge11": "Ge23 2.50, Ge27 2.50, Ge12 2.72", "Ge12": "H146 1.69, H145 1.76, Ge24 2.44, Ge28 2.44, Ge11 2.72", "H145": "Ge12 1.76", "H146": "Ge12 1.69"}, "loewdin_charges_e": {"Ge11": -0.11, "Ge12": 0.12, "H145": 0.14, "H146": 0.04, "mean of all atoms": 0.03}, "gap_eV": {"r²SCAN+rVV10": 0.84, "HSE06-D3(BJ)": 1.21}, "dipole_e_Å": -0.06}, {"state": "the path's end", "is": "a minimum", "energy_eV": 1.15, "lengths_Å": {"H145–H146": 0.75, "Ge11–H145": 3.71, "Ge12–H146": 2.87}, "stiff_vibrations_per_cm": [4346], "bonded_neighbours_Å": {"Ge11": "Ge23 2.52, Ge27 2.52, Ge12 2.53", "Ge12": "Ge24 2.43, Ge28 2.43, Ge11 2.53", "H145": "H146 0.75", "H146": "H145 0.75"}, "loewdin_charges_e": {"Ge11": -0.09, "Ge12": 0.21, "H145": 0.05, "H146": 0.05, "mean of all atoms": 0.03}, "gap_eV": {"r²SCAN+rVV10": 0.81, "HSE06-D3(BJ)": 1.17}, "dipole_e_Å": -0.06}, {"state": "the surface after the step", "is": "a minimum", "bonded_neighbours_Å": {"Ge11": "Ge23 2.51, Ge27 2.51, Ge12 2.52", "Ge12": "Ge24 2.43, Ge28 2.43, Ge11 2.52"}, "loewdin_charges_e": {"Ge11": -0.09, "Ge12": 0.21, "mean of all atoms": 0.03}, "gap_eV": {"r²SCAN+rVV10": 0.79, "HSE06-D3(BJ)": 1.15}, "band_edges_from_the_vacuum_eV": {"r²SCAN+rVV10": {"highest_filled": -5.12, "lowest_empty": -4.32}, "HSE06-D3(BJ)": {"highest_filled": -5.21, "lowest_empty": -4.06}}, "dipole_e_Å": -0.1}, {"state": "the leaving gas", "is": "a molecule of H₂", "lengths_Å": {"H145–H146": 0.74}, "stiff_vibrations_per_cm": [4431], "bonded_neighbours_Å": {"H145": "H146 0.74", "H146": "H145 0.74"}, "loewdin_charges_e": {"H145": 0.04, "H146": 0.04, "mean of all atoms": 0.04}, "homo_lumo_gap_eV": {"r²SCAN+rVV10": 10.91, "HSE06-D3(BJ)": 11.49}}]}, "structures": {"about": "Positions in Å of the reacting groups and the atoms that hold them, with the vacuum along +z. The slab is periodic in its plane, so two bonded atoms may be printed a cell apart. The minima and saddles are r²SCAN+rVV10's.", "the path's start": "Ge11 8.16 7.88 15.87; Ge12 11.56 7.88 15.37; Ge23 7.97 6.03 14.19; Ge24 11.74 5.76 14.19; Ge27 7.97 9.73 14.19; Ge28 11.74 10.00 14.19; H145 9.93 7.88 15.81; H146 12.12 7.88 16.80", "the saddle": "Ge11 8.48 7.88 15.80; Ge12 11.11 7.88 15.09; Ge23 8.00 6.02 14.20; Ge24 11.72 5.70 14.18; Ge27 8.00 9.74 14.20; Ge28 11.72 10.06 14.18; H145 10.28 7.88 16.65; H146 11.38 7.88 16.76", "the path's end": "Ge11 8.46 7.88 15.86; Ge12 10.85 7.88 15.02; Ge23 7.96 6.05 14.21; Ge24 11.75 5.78 14.21; Ge27 7.96 9.71 14.21; Ge28 11.74 9.99 14.21; H145 11.66 7.90 17.75; H146 12.35 7.90 17.47"}, "notes_on_the_results": {"doubts": ["As relaxed, the path's start differs from the surface as it was built and described: it has lost 1 Ge–Ge bond.", "The path's start lies 0.78 eV above the surface before the step. No path up to it was converged, so a higher saddle may lie there.", "By the path's start, Ge11–Ge12 parted too. The equation doesn't show that, and the energies include it."]}, "run_times": ["relaxations with the learned potential PET-MAD and D3(BJ) (146 atoms): 31 s on 8 vCPUs (Intel Xeon).", "r²SCAN+rVV10 relaxation in our DFT code, with the learned potential PET-MAD choosing the steps, 6 runs (144 to 146 atoms): 83 to 375 s each on 16 vCPUs (AMD EPYC, Intel Xeon, Intel Xeon 6975P-C).", "r²SCAN+rVV10 single point in our DFT code, with a search for lower electronic states, 10 runs (144 to 146 atoms): 189 to 820 s each on 16 vCPUs (AMD EPYC, Intel Xeon).", "search for the step's paths with the learned potential PET-MAD and D3(BJ) (146 atoms): 1,474 s on 16 vCPUs (AMD EPYC).", "r²SCAN+rVV10 search for saddles and their ends in our DFT code, with the learned potential PET-MAD choosing the steps (146 atoms): 2,997 s on 16 vCPUs (AMD EPYC).", "r²SCAN+rVV10 relaxation of a molecule in our DFT code, with the learned potential PET-MAD choosing the steps (2 atoms): 15 s on 8 vCPUs (Intel Xeon).", "r²SCAN+rVV10 single point of a molecule in our DFT code, with a search for lower electronic states (2 atoms): 19 s on 8 vCPUs (Intel Xeon).", "rev-vdW-DF2 single point of a molecule in our DFT code, with a search for lower electronic states (2 atoms): 11 s on 8 vCPUs (Intel Xeon).", "RPBE single point of a molecule in our DFT code, with a search for lower electronic states (2 atoms): 6 s on 8 vCPUs (Intel Xeon).", "HSE06-D3(BJ) single point of a molecule in our DFT code, with a search for lower electronic states (2 atoms): 10 s on 8 vCPUs (Intel Xeon).", "rev-vdW-DF2 single point in our DFT code, with a search for lower electronic states (146 atoms): 155 s on 16 vCPUs (AMD EPYC).", "RPBE single point in our DFT code, with a search for lower electronic states (146 atoms): 367 s on 16 vCPUs (Intel Xeon).", "a run of our DFT code that needed more memory, 2 runs (144 to 146 atoms): 1,269 to 1,319 s each on 16 vCPUs (AMD EPYC, Intel Xeon).", "HSE06-D3(BJ) single point in our DFT code, with a search for lower electronic states (146 atoms): 2,670 s on 32 vCPUs (Intel Xeon).", "rev-vdW-DF2 single points on 3 structures in our DFT code, with a search for lower electronic states (146 atoms): 415 s on 16 vCPUs (AMD EPYC).", "RPBE single points on 3 structures in our DFT code, with a search for lower electronic states (146 atoms): 829 s on 16 vCPUs (Intel Xeon).", "HSE06-D3(BJ) single points on 3 structures in our DFT code, with a search for lower electronic states (146 atoms): 3,547 s on 32 vCPUs (Intel Xeon).", "r²SCAN+rVV10 force constants by finite differences in our DFT code, 4 runs (144 to 146 atoms): 739 to 3,904 s each on 16 vCPUs (AMD EPYC, Intel Xeon).", "r²SCAN+rVV10 force constants by finite differences in our DFT code (2 atoms): 29 s on 8 vCPUs (Intel Xeon)."]}